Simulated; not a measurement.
{"formula": "C5NCl5", "space_group": "Pc", "property": "relaxed structure and formation energy", "method": {"name": "r²SCAN+rVV10", "program": "dft", "known_error": "On crystals of molecules or chains in our tests, it missed measured formation enthalpies by 0.07 eV per atom and volumes by 3% on average. Its competing phases and elements may have used any of our builds. Put on one zero, their energies agreed within 0.13 meV per atom in nine of ten, but about one magnetic run in fifty ended in another state."}, "notes": ["A learned potential took the relaxation's first steps, and DFT finished it. No distortion of lower symmetry was looked for, except any that an order of spins or orbitals brings, so the crystal may be unstable against one.", "The hull is built from a list of measured and predicted phases of these elements, in the same method. Most of those were relaxed by a learned potential and then loosely by DFT, which in a few left the potential's cell as it was.", "The cohesive energy is relative to free atoms, and not to free molecules.", "A label such as C1 counts that element's sites, in the structure's order.", "The formation energy is relative to graphite, N₂ molecules and Cl₂ molecules.", "Our list of phases has no other structure of this formula, so none was compared.", "In a crystal of molecules, the gap in r²SCAN+rVV10 was typically 35 to 45% narrower than by G₀W₀ in our tests."], "structure": {"cell": {"a": 5.261, "b": 5.15, "c": 14.714, "beta": 99.2}, "sites": [["C", "2a", 0, 0.0516, 0], ["C", "2a", -0.0058, 0.2157, 0.9238], ["C", "2a", 0.1965, 0.0798, 0.0756], ["C", "2a", 0.1899, 0.4004, 0.9275], ["C", "2a", 0.3797, 0.2734, 0.0707], ["N", "2a", 0.3745, 0.4267, 0.9988], ["Cl", "2a", 0.2091, 0.1177, 0.6694], ["Cl", "2a", 0.1973, 0.3892, 0.3367], ["Cl", "2a", 0.6279, 0.3194, 0.1606], ["Cl", "2a", 0.7698, 0.1804, 0.5003], ["Cl", "2a", 0.7567, 0.1893, 0.831]], "relaxed_in": "r²SCAN+rVV10", "before_relaxation": {"source": "a calculated one from the Materials Cloud three-dimensional crystals database, as copied in the data set Massive Atomic Diversity", "space_group": "Pc", "cell": {"a": 5.401, "b": 5.242, "c": 15.631, "beta": 101.75}, "sites": [["C", "2a", 0, 0.0543, 0], ["C", "2a", 0.0009, 0.1999, 0.9247], ["C", "2a", 0.1871, 0.097, 0.0752], ["C", "2a", 0.1923, 0.3827, 0.929], ["C", "2a", 0.3682, 0.2855, 0.0708], ["N", "2a", 0.3682, 0.422, 0.9999], ["Cl", "2a", 0.1916, 0.0758, 0.6678], ["Cl", "2a", 0.2046, 0.4308, 0.3394], ["Cl", "2a", 0.6037, 0.3461, 0.1603], ["Cl", "2a", 0.7742, 0.1721, 0.5], ["Cl", "2a", 0.7775, 0.1543, 0.8322]]}}, "values": {"formation_energy_eV_per_atom": -0.11, "energy_above_hull_meV_per_atom": 77, "cohesive_energy_eV_per_atom": 4.65, "band_gap_eV": 3.54, "gap_is_direct": true, "least_direct_gap_eV": 3.54, "density_g_per_cm3": 2.12, "volume_Å3_per_atom": 17.89, "magnetic_order": "none", "dimensions_of_bonding": 0, "is_polar": true, "nearest_neighbours_Å": {"C–N": 1.32, "C–C": 1.4, "C–Cl": 1.7}, "neighbours": {"C1, C2 and C3": "2 C at 1.40 Å (117 to 119° apart) and 1 Cl at 1.70 to 1.71 Å", "C4 and C5": "1 N at 1.32 Å, 1 C at 1.40 Å (N–C–C 123°) and 1 Cl at 1.72 to 1.73 Å", "N": "2 C at 1.32 Å (120° apart)", "Cl1, Cl2, Cl3, Cl4 and Cl5": "1 C at 1.70 to 1.73 Å"}, "lowest_mixture_of_other_formulas": [{"formula": "C2Cl6", "space_group": "Pnma", "share_of_atoms": 0.606, "formation_energy_eV_per_atom": -0.301, "structure_is_from": "the Materials Project"}, {"formula": "C", "share_of_atoms": 0.303}, {"formula": "N2", "space_group": "P4_2/mnm", "share_of_atoms": 0.091, "formation_energy_eV_per_atom": -0.047, "structure_is_from": "the Materials Project"}], "energy_above_that_mixture_meV_per_atom": 77}, "notes_on_the_results": {"notes": ["The strongest bonds, judged by their lengths, form separate C₅NCl₅ groups, and the shortest contact between those is N–Cl at 2.90 Å.", "No moments survive from a start with parallel spins.", "The band gap is direct, at the zone-boundary point k = (0.5, 0, 0). Here k is in the reciprocal axes of the conventional cell."]}, "run_times": {"relaxation_and_ground_state": ["The learned potential PET-MAD, first guess at the structure, which DFT may not use (22 atoms): 18 s on 4 vCPUs (AMD EPYC).", "r²SCAN+rVV10 single point (22 atoms, 24 k-points, spin-polarised): 18 s on 16 vCPUs (Intel Xeon).", "r²SCAN+rVV10 relaxation, 2 runs (22 atoms): 14 s (100 k-points, 2 steps) and 25 s (24 k-points, 9 steps) on 16 vCPUs (Intel Xeon).", "r²SCAN+rVV10 single point with band energies, 2 runs (22 atoms, 30 k-points): 10 s (bands at 11 k-points) and 26 s (bands at 83 k-points) on 16 vCPUs (Intel Xeon).", "Together these used 26 vCPU-minutes."]}}